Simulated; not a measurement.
{"formula": "BiGaIr2S6", "space_group": "P2_1/m", "property": "point defect", "of": {"defect": "N on S's site", "site": ["S", "2e", 0.0499, 0.25, 0.7963]}, "method": {"name": "DD-RSH-CAM supercell at one k-point, with the atoms held where r²SCAN left them after a search in PBEsol, and corrected for its size", "program": "VASP 6.6.1, with our DFT code for the band gap and the permittivities, and pydefect 0.10.1 for the correction", "known_error": "Four deep acceptors' levels were 0.4 to 1.2 eV deeper than measured."}, "notes": ["Only the nearest neighbours are listed, so longer bonds may be left out."], "caution": "Some of these results are doubtful; see the notes after them.", "values": {"host_band_gap_eV": 1.76, "stable_charges": [0, -1], "transition_levels": [{"charges": "0/-1", "above_valence_band_eV": 0.29, "below_conduction_band_eV": 1.47}]}, "structure": {"cell": {"a": 10.56, "b": 3.683, "c": 11.565, "beta": 116.24}, "sites": [["Bi", "2e", 0.0995, 0.25, 0.372], ["Ga", "2e", 0.6623, 0.25, 0.9211], ["Ir", "2e", 0.2516, 0.25, 0.7526], ["Ir", "2e", 0.4572, 0.25, 0.3532], ["S", "2e", 0.0499, 0.25, 0.7963], ["S", "2e", 0.2537, 0.25, 0.1446], ["S", "2e", 0.4587, 0.25, 0.7228], ["S", "2e", 0.6322, 0.25, 0.5699], ["S", "2e", 0.6399, 0.25, 0.107], ["S", "2e", 0.8554, 0.25, 0.3917]], "relaxed_in": "r²SCAN", "starting_structure": "a calculated one from the Open Quantum Materials Database"}, "ground_state": {"method": "r²SCAN", "program": "our DFT code", "energy_above_hull_meV_per_atom": 28, "magnetic_order": "none"}, "notes_on_the_results": {"notes": ["Charges from +1 to −1 were calculated, in a supercell of 60 atoms whose images lie 10.6 Å apart. There, at one mean-value k-point, away from Γ, VASP relaxed twelve defect structures with PBEsol, and then, with r²SCAN, the best at each charge that the defect held. A relaxation stops, often at its first step in the second functional, once it is predicted to gain under 4 meV more in the first or 8 meV in the second, and that gain is counted. One that runs out of steps may have up to 50 meV left. The size correction (after Kumagai and Oba) uses a static permittivity of 13 to 26 by axis. Of three sites it is on the one that is lowest at a charge of −1, by 0.52 and 1.23 eV in PBEsol. Its other charges were started only there, and on another site its levels may differ. Of the six sites that S has, only three were calculated.", "VASP then ran DD-RSH-CAM on three of the defect's structures and on the perfect cell, with the atoms held. Those are the states that were stable in r²SCAN or might become so, and the hybrid hasn't tested any other charge. The valence-band top is the perfect cell's highest level, moved by r²SCAN's step from its k-point to the true top, and the gap of 1.8 eV is DD-RSH-CAM's by our DFT code. These values leave out spin–orbit coupling, which narrows the ground state's gap by 0.07 eV. DD-RSH-CAM's share of exact exchange falls from 100% at short range to 9% at long range, which is the inverse of the crystal's electronic permittivity, and is half way between at 0.4 Å. Where a band edge is made of d levels whose shell isn't full, DD-RSH-CAM's gap can be far too wide: by 1 to 3 eV in the monoxides from MnO to NiO (Liu et al., 2020, J. Phys.: Condens. Matter 32, 015502). In our tests it is 0.7 eV too wide in TiO₂, whose shell is empty, and in LiCoO₂, whose cobalt has no moment, it is 6.5 eV where HSE06 gives 4.2.", "As the Fermi level rises through the gap, the defect's charge goes from 0 to −1. (0/−1) lies 0.29 eV above the valence-band top and 1.47 eV below the conduction-band bottom. No positive state was found to be stable in the gap (though the crossing (+1/0) lies only 0.35 eV inside the valence band).", "Counting from the valence-band top, the study from r²SCAN's energies, in HSE06's gap of 1.6 eV, has (0/−1) shallow, about 0.039 eV from the valence-band top by a hydrogen-like model.", "At a charge of −1, it has 1 Ir at 2.13 Å and 2 Bi at 2.16 Å, where S had 1 Ir at 2.40 Å and 2 Bi at 2.64 Å, and lies 0.4 Å off the site. At a charge of 0, with one unpaired electron and 67% of the atoms' spin on one N and one Ir, it has 1 Ir at 2.09 Å and 2 Bi at 2.18 Å, where S had 1 Ir at 2.40 Å and 2 Bi at 2.64 Å, and lies 0.4 Å off the site.", "At a charge of 0, DD-RSH-CAM leaves a force of 1.1 eV/Å, net of any in the perfect cell, on an atom, so that state might gain up to some tenths of an eV by relaxing.", "The remaining notes are on the crystal's structure and ground state.", "Spin–orbit coupling narrows the gap in r²SCAN little, if at all. In our tests on such compounds of Pb, Bi or Po, that gap was typically 20 to 30% narrower than HSE06's, which may itself be too wide."]}, "run_times": {"this_property": ["Our DFT code, r²SCAN DFPT permittivity and Born charges with their ground state (20 atoms, 70 k-points, further k-points of its own for the field's response): 2.6 min on 16 vCPUs (AMD EPYC).", "Our DFT code, RPA@r²SCAN dielectric matrix at one q-point with its ground state (20 atoms, 3 k-points, 1,683 empty bands, 150 eV screening cutoff): 69 s on 16 vCPUs (AMD EPYC).", "Our DFT code, DD-RSH-CAM single point (20 atoms, 48 k-points): 2.6 min on 32 vCPUs (AMD EPYC).", "Our DFT code, DD-RSH-CAM's screened stand-in single point with band energies (20 atoms, 48 k-points, bands at 4 k-points): 3.7 min on 32 vCPUs (AMD EPYC).", "Our DFT code, r²SCAN single point (20 atoms, 24 k-points): 22 s on 4 vCPUs (AMD EPYC).", "Our DFT code, r²SCAN single point (20 atoms, 100 k-points): 16 s on 16 vCPUs (AMD EPYC).", "Our DFT code, HSE06 single point with band energies (20 atoms, 48 k-points, bands at 4 k-points): 3.1 min on 32 vCPUs (AMD EPYC).", "Our DFT code, r²SCAN single point with band energies (20 atoms, 70 k-points, bands at 4 k-points): 10 s on 16 vCPUs (AMD EPYC).", "Our DFT code, r²SCAN DFPT Γ-point phonons, permittivity and Born charges with their ground state (20 atoms, 70 k-points, further k-points of its own for the field's response): 3.5 min on 16 vCPUs (AMD EPYC).", "pydefect, finite-size charge corrections, 13 runs: 2 to 4 s each on 4 vCPUs (AMD EPYC), summing to 34 s.", "Its runs, timed or not, include those on the perfect crystal, and the semilocal search for the defect's structures."]}}